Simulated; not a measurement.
{"formula": "PdPuCl6", "space_group": "C2/m", "property": "magnetic ground state among collinear orders", "method": {"name": "r²SCAN+rVV10", "program": "dft", "known_error": "On compounds of Ce, Yb and the actinides in our tests, it told rightly whether a magnet has a net moment or is an antiferromagnet in 29 of 41, and gave moments to 30 of 43 that have no magnetic order."}, "notes": ["The moments are spins alone, and a site's is that within a sphere whose radius is about 0.4 of its atom's shortest bond.", "A label such as Cl1 counts that element's sites, in the structure's order.", "The values with spin–orbit coupling rest on a further run, with no atom moved and the spins started along c. All the others leave it out. A small change in an actinide's spin doesn't show that the coupling matters little.", "A partly filled 5f shell has several states in r²SCAN, and a calculation can end in one that is up to 0.1 eV per atom above the lowest, with another gap and another ranking of the magnetic orders.", "The moments on plutonium are the spins alone, without the orbital moment, which opposes the spin and is usually as large or larger. The real moments on plutonium, and their order, may be quite different, or they may vanish.", "r²SCAN puts the filled 5f levels of plutonium too high and the empty ones too low, so the real gap may be much wider than r²SCAN's, as it was by 1.5 to 2 eV in our tests of three dioxides."], "caution": "Some of these results are doubtful; see the notes after them.", "structure": {"cell": {"a": 6.635, "b": 10.45, "c": 6.66, "beta": 112.59}, "sites": [["Pd", "2a", 0, 0, 0], ["Pu", "2d", 0, 0.5, 0.5], ["Cl", "4i", 0.277, 0, 0.7313], ["Cl", "8j", 0.2117, 0.161, 0.2246]], "relaxed_in": "r²SCAN+rVV10", "starting_structure": "a calculated one from the Alexandria database"}, "values": {"magnetic_order": "antiferromagnetic", "kind_of_order_is_decided_in_this_method": false, "net_moment_μB_per_formula_unit": 0.0, "site_moments_μB": {"Pu": [3.96, -3.96], "Cl1": [0.07, -0.07]}, "with_spin_orbit": {"sizes_of_spin_moments_μB": {"Pu": 3.75}}, "without_it_on_the_same_k_points": {"sizes_of_spin_moments_μB": {"Pu": 3.96}}, "list_of_orders": [{"order": "the ground state's order (spins opposed in none of the Pu–Pu pairs at 6.19 Å, none at 6.63 Å and all at 6.66 Å)", "energy_meV_per_magnetic_atom": -0.8}, {"order": "spins opposed in half of the Pu–Pu pairs at 6.19 Å, all at 6.63 Å and none at 6.66 Å", "energy_meV_per_magnetic_atom": -0.5}, {"order": "spins opposed in all of the Pu–Pu pairs at 6.19 Å, none at 6.63 Å and all at 6.66 Å", "energy_meV_per_magnetic_atom": -0.3}, {"order": "parallel spins", "energy_meV_per_magnetic_atom": 0}]}, "ground_state": {"method": "r²SCAN+rVV10", "program": "dft", "energy_above_hull_meV_per_atom": 55}, "notes_on_the_results": {"notes": ["By their coarse meshes of k-points, the list's energies can be several meV off.", "The magnetic order is undecided, since the lowest states are too close to rank with confidence. One of them has a net moment of 4.0 μB per formula unit, and the values are for another. Spins are parallel out to 6.63 Å, and opposed in all of the Pu–Pu pairs at 6.66 Å and in all at 7.38 Å. The spins form alternating (001) layers, 6.1 Å apart. With its spins parallel, the net moment is 4.00 μB per formula unit, which counts the spin outside the spheres too.", "This is the lowest state found from ten collinear starts. The list's distances and energies, per Pu, are from rougher runs with fewer k-points, on the structure relaxed from parallel spins. With the full k-points, and relaxed only where that promised a gain, this state lies 0.7 meV per Pu below parallel spins. Relaxing this order promised next to no gain, so its structure is the one to which the parallel start relaxed. The gap depends on the order: in r²SCAN+rVV10 and on the same k-points, another state, with a net moment of 4.0 μB per formula unit, has a gap that is 0.18 eV narrower. The list leaves out further states, from +0.3 up."]}}